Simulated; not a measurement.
{"formula": "BaMgSi", "space_group": "Pnma", "property": "effective masses", "method": {"name": "r²SCAN without spin–orbit coupling or phonons, as the bare bands' conductivity masses, averaged over each edge's carriers at 300 K", "program": "The DFT code and BoltzTraP2 26.3.1", "known_error": "In our tests against HSE06 with spin–orbit coupling, r²SCAN's mean masses were 8% off for the electrons of 12 semiconductors and 13% off for the holes of nine, which were mostly too light."}, "notes": ["A carrier's mass is the harmonic mean over directions.", "The distance to the next band is the least at one k-point, among the states within 0.1 eV of the edge."], "caution": "The crystal's structure or ground state is in some doubt; see the notes after the results.", "values": {"electron_mass_mₑ": 0.61, "electron_masses_by_direction_mₑ": {"along b": 0.44, "along a": 0.71, "along c": 0.79}, "electron_density_of_states_mass_mₑ": 0.98, "effective_density_of_conduction_states_at_300_K_per_cm3": 2.4e+19, "conduction_bottom_at": "Γ", "distance_to_the_next_conduction_band_eV": 0.22, "hole_mass_mₑ": 0.38, "hole_masses_by_direction_mₑ": {"along c": 0.31, "along b": 0.41, "along a": 0.46}, "hole_density_of_states_mass_mₑ": 1.9, "effective_density_of_valence_states_at_300_K_per_cm3": 6.7e+19, "valence_top_at": "Γ", "distance_to_the_next_valence_band_eV": 0.0}, "structure": {"cell": {"a": 8.227, "b": 4.787, "c": 8.505}, "sites": [["Ba", "4c", 0.0125, 0.25, 0.18], ["Mg", "4c", 0.1411, 0.25, 0.5672], ["Si", "4c", 0.2989, 0.25, 0.8928]], "relaxed_in": "r²SCAN", "starting_structure": "a calculated one from the Open Quantum Materials Database"}, "ground_state": {"method": "r²SCAN", "program": "dft", "energy_above_hull_meV_per_atom": 53, "magnetic_order": "none"}, "notes_on_the_results": {"notes": ["Two bands meet at the valence top.", "The remaining notes are on the crystal's structure and ground state.", "The crystal lies 53 meV per atom above another structure of this formula, a measured one (COD 9008329) in space group P4/nmm.", "In r²SCAN, a gap as narrow as this crystal's is often half the real one, or less."]}, "run_times": {"this_property": ["r²SCAN single point with band energies, 2 runs (12 atoms, 72 k-points): 9 s (bands at 1 k-point) and 12 s (bands at 39 k-points) on 4 vCPUs (AMD EPYC).", "r²SCAN single point with band energies, 5 runs (12 atoms, 72 k-points): from 11 s (bands at 185 k-points) to 14 s (bands at 320 k-points) on 16 vCPUs (AMD EPYC), summing to 59 s.", "BoltzTraP2, band interpolation and Boltzmann transport (12 atoms, 6 bands, 707 irreducible k-points): 18 s on 4 vCPUs (AMD EPYC).", "Together these used 18 vCPU-minutes."]}}